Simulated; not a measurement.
{"formula": "MgF2", "space_group": "P4_2/mnm", "property": "point defect", "of": {"defect": "Y on Mg's site"}, "method": {"name": "r²SCAN supercell at one k-point, searched from several starting structures in PBEsol, relaxed in VASP, given its energies by single points in our DFT code, corrected for its size, and set against HSE06's band edges", "program": "VASP 6.6.1 for the supercells' structures, with our DFT code for their energies, our DFT code for the band edges and the permittivity, and pydefect 0.10.1 for the correction", "known_error": "Twenty donors' levels were 0.15 eV from measured ones on average, but the seven deeper than 0.1 eV were 0.4 off and the worst 1.4; formation energies were 0.5 eV off for Schottky and Frenkel pairs, nearly all in halides, and a like calculation of neutral oxygen vacancies was 0.8 eV off. All those tests but the oxygen vacancies' had VASP's energies for the supercells, and not our DFT code's. The cells weren't relaxed again in our DFT code, which would usually change the energies only slightly."}, "notes": ["Charges from +1 to −1 were calculated, in a supercell of 78 atoms whose images lie 9.7 Å apart. There, at one mean-value k-point, away from Γ, VASP relaxed ten defect structures with PBEsol, and then, with r²SCAN, the best at each charge that the defect held. A relaxation stops, often at its first step in the second functional, once it is predicted to gain under 4 meV more in the first or 8 meV in the second, and that gain is counted. One that runs out of steps may have up to 50 meV left. The size correction (after Kumagai and Oba) uses a static permittivity of 4.6 to 5.4 by axis.", "Only the nearest neighbours are listed, so longer bonds may be left out. Where Y has a partly filled d shell, its levels are less sure, since r²SCAN misplaces such a shell. HSE06 often makes so wide a gap too narrow, by a few tenths of an eV or, in the widest, by over 2 eV, so levels may lie further from one edge or both than is given, and one just inside the true gap may be missed. The edges' error also passes into the formation energies of charged states, and of those with a shallow or localised carrier.", "The remaining notes are on the crystal's structure and ground state.", "The gap of a halide in r²SCAN is typically 25 to 35% too narrow, by our tests."], "caution": "Some of these results are doubtful; see the notes after them.", "structure": {"cell": {"a": 4.622, "c": 3.046}, "sites": [["Mg", "2a", 0, 0, 0], ["F", "4f", 0.303, 0.303, 0]], "relaxed_in": "r²SCAN", "starting_structure": "a calculated one from the Materials Project"}, "values": {"host_band_gap_eV": 9.47, "stable_charges": [1, 0], "further_charges_may_be_stable": true, "transition_levels": [{"charges": "+1/0", "above_valence_band_eV": null, "below_conduction_band_eV": null}], "formation_energy_with_fermi_level_at_valence_band_top_eV": {"+1": -5.91, "0": null}, "formation_energy_with_fermi_level_in_mid_gap_eV": -1.17, "growth_for_these_energies": {"favours_the_defect": "most", "chemical_potentials_from_elements_at_0_K_eV": {"Y": -0.69, "Mg": 0.0}, "in_equilibrium_with": ["elemental Mg", "solid YF₃ from the Materials Project"]}, "unpaired_electrons": {"+1": 0, "0": 1}}, "ground_state": {"method": "r²SCAN", "program": "our DFT code", "energy_above_hull_meV_per_atom": 0, "magnetic_order": "none"}, "notes_on_the_results": {"notes": ["Aligned by the mean electrostatic potential, HSE06's valence-band top lies 1.12 eV below r²SCAN's, and its conduction-band bottom 0.31 eV above r²SCAN's, whose gap is 8.04 eV with the supercell's settings. Unless it is said below, a deep level stays put while those edges move, so its depth changes by that edge's shift.", "The formation energies and levels are from single points in our DFT code with r²SCAN, at the same k-point, on the structures that VASP relaxed: the perfect cell's and the defect's at charges of +1, 0 and −1, and also as the trapped electron distorts it. The elements' energies are our DFT code's too, as the chemical potentials are. The structures, the spins, the orbitals that decide which states count and the relaxation that follows a capture are VASP's. So are r²SCAN's own gap and band edges above.", "It isn't known whether the defect can turn negative.", "At a charge of +1, it has 6 F at 2.15 to 2.18 Å, where Mg had 6 F at 1.99 Å. At a charge of 0 the defect has the localised electron. 90% of its orbital is on one Y. The Y's 6 bonds to F, of 2.15 to 2.18 Å, lengthen by between 0.03 and 0.11 Å.", "The following capture's numbers are only for information, and aren't settled, since the energy of one of its two charges isn't. At a charge of 0 the defect can capture a hole from the valence-band top, which frees 7.29 eV. The atoms then move, by 1.5 amu^½ Å in mass-weighted distance, and give 1.44 eV to phonons, so the emission peaks at 5.85 eV. Of that relaxation, 0.67 eV is the correction for the cell's size, mostly for the ions' polarisation beyond it. The motion and its forces are only those within the cell. By the forces that set off that motion, the phonons' mean energy is 60 meV, and so the Huang–Rhys factor is 24. That makes the band 0.69 eV wide at half its height in the cold, and 0.76 eV at 300 K. The two states' parabolas cross 6.0 eV up, which is the classical barrier to capture without light. Any error in HSE06's gap passes into these energies.", "At a charge of 0 the electron settles deeply on Y, whose empty d levels r²SCAN may put far too low, so that charge's energy and levels aren't settled.", "These numbers aren't settled, and are only for information. With the Fermi level at the valence-band top, the formation energy came out at 1.38 eV at a charge of 0. A localised carrier's energy is from an orbital of the distorted cell without it, and moves with its band edge from r²SCAN to HSE06. Counted from the valence-band top, the runs put the level (+1/0) at 7.29 eV.", "With the Fermi level at the valence-band top, the formation energy is 12.84 eV at a charge of −1. By these runs that charge is never stable, and in a larger cell the defect may not keep it.", "F₂ is taken as no richer than at 1000 K and 1 bar, and all else is at 0 K. With the Fermi level less than 5.91 eV above the valence-band top its energy is below zero, so it would form until it had pushed the Fermi level back.", "The remaining notes are on the crystal's structure and ground state.", "The crystal's relaxation began in space group Pnnm with 6 atoms in the primitive cell, and ended within 0.03 Å of the higher symmetry of space group P4_2/mnm."]}, "run_times": {"this_property": ["Our DFT code, r²SCAN single point, 6 runs: from 4 s (6 atoms, 128 k-points) to 35 s (78 atoms, 1 k-point, spin-polarised) on 4 vCPUs, summing to 1.8 min.", "Our DFT code, HSE06 single point with band energies (6 atoms, 108 k-points, bands at 2 k-points): 10 s on 16 vCPUs (AMD EPYC).", "Our DFT code, r²SCAN single point with band energies, 2 runs (6 atoms, 490 k-points): 6 s (bands at 23 k-points) and 8 s (bands at 4 k-points) on 4 vCPUs.", "Our DFT code, r²SCAN DFPT Γ-point phonons, permittivity and Born charges with their ground state (6 atoms, 128 k-points, further k-points of its own for the field's response): 13 s on 4 vCPUs (AMD EPYC).", "pydefect, finite-size charge corrections, 17 runs: 2 to 4 s each on 4 vCPUs, summing to 39 s.", "Its runs, timed or not, include those on the perfect crystal, and any on an element, but not those behind its hull of competing phases."]}}